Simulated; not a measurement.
{"material": "amorphous Ta₀.₇Si₀.₃O₁.₇₁N₀.₄₃ on 4H-SiC", "family": "amorphous insulators on GaN and silicon carbide", "design": {"channel": "4H-SiC", "host": "Ta", "guest": "Si", "share": 0.3, "nitrogen": 0.2}, "what": "one periodic stack of amorphous Ta₀.₇Si₀.₃O₁.₇₁N₀.₄₃ and 4H-SiC(0001), with two interfaces", "formula": "Ta21C120H24N15O60Si129", "method": "Quenched from the melt with the learned potential PET-MAD, and partly relaxed in r²SCAN with the channel's inner planes held. The barriers use this stack's line-up, HSE06 edges for the channel, and dielectric-dependent PBE0 edges for the vibrating glass. The channel is two mirrored halves, whose backs are capped with hydrogen and face each other across a gap.", "check_against_measurements": {"summary": "Barriers for holes were compared with 18 photoemission values from three groups, mostly of simple oxides on GaN. A change of insulator within one group's values was 0.63 eV off, against 1.03 eV for predicting no change, but among the metal oxides alone it was hardly better than predicting no change. Barriers for electrons failed the same check (1.6 eV off, no better than no change), and oxynitrides, the interface's own dipole and the other properties are unchecked.", "properties": {"barrier for holes": {"bar": "missed, with an error in a change of 0.63 eV, where 0.5 was allowed and predicting no change gives 1.03", "least_change_taken_as_resolved": "0.65 eV"}}, "failed": {"barrier for electrons": "an error in a change of 1.63 eV, against a bar of 0.50 and 1.60 for predicting no change"}}, "known_limit": "Against 12 measured cases on GaN and SiC, ten of this method's conduction edges were within about 0.8 eV, as often high as low. MgO's was about 3 eV too low, and that of an oxide of Al and Ti 1.5 eV too high. So a change in the barrier for electrons between insulators was no better than predicting none.", "caveats": ["By our own rule, a cell is partly crystallised if its cations' strongest Bragg peak is over half a perfect crystal's. Glassy ones have 0.15 to 0.4 of it, and some lie between.", "The hybrid's gaps of these glasses can miss those of real films by about 2 eV either way. Silica's is 9.9 eV against a measured 8.9 (Afanas'ev and Stesmans, 2000), and MgO's barriers on GaN are 2.3 eV for holes and 0.1 for electrons, against a measured 1.2 and 2.8 (Supardan and colleagues, 2019)."], "quench_ps": 13.8, "partly_crystallised": false, "strongest_bragg_peak_of_the_cations": 0.316, "barriers_ev": {"electrons": 0.365, "holes": 1.379}, "r2scan_gap_at_one_k_point_ev": 2.588, "largest_force_left_ev_angstrom": 0.193, "structure_from_learned_potential": {"lattice_angstrom": [[9.228, 5.328, 0.0], [-9.228, 5.328, 0.0], [0.0, 0.0, 44.829]], "sites_fractional": [["Si", 0.9979, 0.4994, 0.6094], ["Si", 0.1636, 0.8321, 0.6112], ["Si", 0.9955, 0.0003, 0.6125], ["Si", 0.171, 0.3402, 0.6121], ["Si", 0.3373, 0.6698, 0.6108], ["Si", 0.3351, 0.1655, 0.6121], ["Si", 0.5009, 0.499, 0.6125], ["Si", 0.6675, 0.836, 0.6107], ["Si", 0.5014, 0.0005, 0.6108], ["Si", 0.6644, 0.3318, 0.6104], ["Si", 0.8266, 0.6597, 0.6135], ["Si", 0.8386, 0.17, 0.6144], ["C", 0.1679, 0.6679, 0.5976], ["C", 0.3326, 0.9987, 0.5973], ["C", 0.1673, 0.1681, 0.5994], ["C", 0.3368, 0.5028, 0.5974], ["C", 0.5009, 0.8353, 0.5967], ["C", 0.4978, 0.3323, 0.5971], ["C", 0.6656, 0.6669, 0.598], ["C", 0.8332, 0.0031, 0.5975], ["C", 0.6696, 0.1667, 0.5983], ["C", 0.8308, 0.4991, 0.5965], ["C", 0.9957, 0.8311, 0.5991], ["C", 0.0021, 0.3335, 0.5974], ["Si", 0.1671, 0.6671, 0.5551], ["Si", 0.3333, 0.9999, 0.5552], ["Si", 0.1668, 0.1671, 0.556], ["Si", 0.3341, 0.5004, 0.5553], ["Si", 0.5002, 0.8336, 0.5549], ["Si", 0.4993, 0.3332, 0.5552], ["Si", 0.6665, 0.6665, 0.5557], ["Si", 0.8333, 0.001, 0.5555], ["Si", 0.6677, 0.1666, 0.5556], ["Si", 0.8325, 0.5, 0.555], ["Si", 0.9985, 0.8326, 0.556], ["Si", 0.0, 0.3325, 0.5554], ["C", 0.1667, 0.5, 0.5412], ["C", 0.3333, 0.8333, 0.5412], ["C", 0.1667, 1.0, 0.5412], ["C", 0.3333, 0.3333, 0.5412], ["C", 0.5, 0.6667, 0.5412], ["C", 0.5, 0.1667, 0.5412], ["C", 0.6667, 0.5, 0.5412], ["C", 0.8333, 0.8333, 0.5412], ["C", 0.6667, 1.0, 0.5412], ["C", 0.8333, 0.3333, 0.5412], ["C", 0.0, 0.6667, 0.5412], ["C", 0.0, 0.1667, 0.5412], ["Si", 0.1667, 0.5, 0.499], ["Si", 0.3333, 0.8333, 0.499], ["Si", 0.1667, 1.0, 0.499], ["Si", 0.3333, 0.3333, 0.499], ["Si", 0.5, 0.6667, 0.499], ["Si", 0.5, 0.1667, 0.499], ["Si", 0.6667, 0.5, 0.499], ["Si", 0.8333, 0.8333, 0.499], ["Si", 0.6667, 1.0, 0.499], ["Si", 0.8333, 0.3333, 0.499], ["Si", 0.0, 0.6667, 0.499], ["Si", 0.0, 0.1667, 0.499], ["C", 0.1667, 0.6667, 0.4849], ["C", 0.3333, 0.0, 0.4849], ["C", 0.1667, 0.1667, 0.4849], ["C", 0.3333, 0.5, 0.4849], ["C", 0.5, 0.8333, 0.4849], ["C", 0.5, 0.3333, 0.4849], ["C", 0.6667, 0.6667, 0.4849], ["C", 0.8333, 0.0, 0.4849], ["C", 0.6667, 0.1667, 0.4849], ["C", 0.8333, 0.5, 0.4849], ["C", 0.0, 0.8333, 0.4849], ["C", 0.0, 0.3333, 0.4849], ["Si", 0.1667, 0.6667, 0.4428], ["Si", 0.3333, 0.0, 0.4428], ["Si", 0.1667, 0.1667, 0.4428], ["Si", 0.3333, 0.5, 0.4428], ["Si", 0.5, 0.8333, 0.4428], ["Si", 0.5, 0.3333, 0.4428], ["Si", 0.6667, 0.6667, 0.4428], ["Si", 0.8333, 0.0, 0.4428], ["Si", 0.6667, 0.1667, 0.4428], ["Si", 0.8333, 0.5, 0.4428], ["Si", 0.0, 0.8333, 0.4428], ["Si", 0.0, 0.3333, 0.4428], ["C", 1.0, 0.5, 0.4289], ["C", 0.1667, 0.8333, 0.4289], ["C", 0.0, 0.0, 0.4289], ["C", 0.1667, 0.3333, 0.4289], ["C", 0.3333, 0.6667, 0.4289], ["C", 0.3333, 0.1667, 0.4289], ["C", 0.5, 0.5, 0.4289], ["C", 0.6667, 0.8333, 0.4289], ["C", 0.5, 1.0, 0.4289], ["C", 0.6667, 0.3333, 0.4289], ["C", 0.8333, 0.6667, 0.4289], ["C", 0.8333, 0.1667, 0.4289], ["Si", 1.0, 0.5, 0.3866], ["Si", 0.1667, 0.8333, 0.3866], ["Si", 0.0, 0.0, 0.3866], ["Si", 0.1667, 0.3333, 0.3866], ["Si", 0.3333, 0.6667, 0.3866], ["Si", 0.3333, 0.1667, 0.3866], ["Si", 0.5, 0.5, 0.3866], ["Si", 0.6667, 0.8333, 0.3866], ["Si", 0.5, 1.0, 0.3866], ["Si", 0.6667, 0.3333, 0.3866], ["Si", 0.8333, 0.6667, 0.3866], ["Si", 0.8333, 0.1667, 0.3866], ["C", 0.1667, 0.6667, 0.3726], ["C", 0.3333, 0.0, 0.3726], ["C", 0.1667, 0.1667, 0.3726], ["C", 0.3333, 0.5, 0.3726], ["C", 0.5, 0.8333, 0.3726], ["C", 0.5, 0.3333, 0.3726], ["C", 0.6667, 0.6667, 0.3726], ["C", 0.8333, 0.0, 0.3726], ["C", 0.6667, 0.1667, 0.3726], ["C", 0.8333, 0.5, 0.3726], ["C", 0.0, 0.8333, 0.3726], ["C", 0.0, 0.3333, 0.3726], ["H", 0.1667, 0.6667, 0.3487], ["H", 0.3333, 0.0, 0.3487], ["H", 0.1667, 0.1667, 0.3487], ["H", 0.3333, 0.5, 0.3487], ["H", 0.5, 0.8333, 0.3487], ["H", 0.5, 0.3333, 0.3487], ["H", 0.6667, 0.6667, 0.3487], ["H", 0.8333, 0.0, 0.3487], ["H", 0.6667, 0.1667, 0.3487], ["H", 0.8333, 0.5, 0.3487], ["H", 0.0, 0.8333, 0.3487], ["H", 0.0, 0.3333, 0.3487], ["Si", 0.9966, 0.5029, 1.0], ["Si", 0.1659, 0.84, 0.0002], ["Si", 0.9966, 0.006, 0.0], ["Si", 0.1625, 0.3323, 0.9983], ["Si", 0.3298, 0.6681, 0.998], ["Si", 0.3374, 0.1716, 0.0004], ["Si", 0.5014, 0.5031, 0.0007], ["Si", 0.6617, 0.8365, 0.0029], ["Si", 0.4994, 0.0055, 0.0018], ["Si", 0.6701, 0.3389, 0.0006], ["Si", 0.8288, 0.6724, 0.9985], ["Si", 0.8319, 0.1741, 0.9994], ["C", 0.1647, 0.6704, 0.0126], ["C", 0.3312, 0.0028, 0.0149], ["C", 0.1676, 0.1692, 0.0132], ["C", 0.3303, 0.5006, 0.0123], ["C", 0.494, 0.8349, 0.0143], ["C", 0.5022, 0.3372, 0.0145], ["C", 0.666, 0.6707, 0.0151], ["C", 0.8309, 0.0057, 0.0139], ["C", 0.6679, 0.1713, 0.0151], ["C", 0.8328, 0.5075, 0.0137], ["C", 0.9969, 0.8376, 0.013], ["C", 0.0004, 0.3377, 0.014], ["Si", 0.1665, 0.6671, 0.0557], ["Si", 0.3327, 0.0004, 0.0566], ["Si", 0.1671, 0.1672, 0.0558], ["Si", 0.3322, 0.4998, 0.0554], ["Si", 0.4983, 0.8331, 0.0564], ["Si", 0.5006, 0.3339, 0.0563], ["Si", 0.6671, 0.667, 0.0566], ["Si", 0.8332, 0.0016, 0.0563], ["Si", 0.6675, 0.1676, 0.0566], ["Si", 0.833, 0.5014, 0.056], ["Si", 0.9991, 0.834, 0.0558], ["Si", 0.0002, 0.3341, 0.056], ["C", 0.1667, 0.5, 0.0701], ["C", 0.3333, 0.8333, 0.0701], ["C", 0.1667, 1.0, 0.0701], ["C", 0.3333, 0.3333, 0.0701], ["C", 0.5, 0.6667, 0.0701], ["C", 0.5, 0.1667, 0.0701], ["C", 0.6667, 0.5, 0.0701], ["C", 0.8333, 0.8333, 0.0701], ["C", 0.6667, 1.0, 0.0701], ["C", 0.8333, 0.3333, 0.0701], ["C", 0.0, 0.6667, 0.0701], ["C", 0.0, 0.1667, 0.0701], ["Si", 0.1667, 0.5, 0.1123], ["Si", 0.3333, 0.8333, 0.1123], ["Si", 0.1667, 1.0, 0.1123], ["Si", 0.3333, 0.3333, 0.1123], ["Si", 0.5, 0.6667, 0.1123], ["Si", 0.5, 0.1667, 0.1123], ["Si", 0.6667, 0.5, 0.1123], ["Si", 0.8333, 0.8333, 0.1123], ["Si", 0.6667, 1.0, 0.1123], ["Si", 0.8333, 0.3333, 0.1123], ["Si", 0.0, 0.6667, 0.1123], ["Si", 0.0, 0.1667, 0.1123], ["C", 0.1667, 0.6667, 0.1264], ["C", 0.3333, 0.0, 0.1264], ["C", 0.1667, 0.1667, 0.1264], ["C", 0.3333, 0.5, 0.1264], ["C", 0.5, 0.8333, 0.1264], ["C", 0.5, 0.3333, 0.1264], ["C", 0.6667, 0.6667, 0.1264], ["C", 0.8333, 0.0, 0.1264], ["C", 0.6667, 0.1667, 0.1264], ["C", 0.8333, 0.5, 0.1264], ["C", 0.0, 0.8333, 0.1264], ["C", 0.0, 0.3333, 0.1264], ["Si", 0.1667, 0.6667, 0.1685], ["Si", 0.3333, 0.0, 0.1685], ["Si", 0.1667, 0.1667, 0.1685], ["Si", 0.3333, 0.5, 0.1685], ["Si", 0.5, 0.8333, 0.1685], ["Si", 0.5, 0.3333, 0.1685], ["Si", 0.6667, 0.6667, 0.1685], ["Si", 0.8333, 0.0, 0.1685], ["Si", 0.6667, 0.1667, 0.1685], ["Si", 0.8333, 0.5, 0.1685], ["Si", 0.0, 0.8333, 0.1685], ["Si", 0.0, 0.3333, 0.1685], ["C", 1.0, 0.5, 0.1824], ["C", 0.1667, 0.8333, 0.1824], ["C", 0.0, 0.0, 0.1824], ["C", 0.1667, 0.3333, 0.1824], ["C", 0.3333, 0.6667, 0.1824], ["C", 0.3333, 0.1667, 0.1824], ["C", 0.5, 0.5, 0.1824], ["C", 0.6667, 0.8333, 0.1824], ["C", 0.5, 1.0, 0.1824], ["C", 0.6667, 0.3333, 0.1824], ["C", 0.8333, 0.6667, 0.1824], ["C", 0.8333, 0.1667, 0.1824], ["Si", 1.0, 0.5, 0.2247], ["Si", 0.1667, 0.8333, 0.2247], ["Si", 0.0, 0.0, 0.2247], ["Si", 0.1667, 0.3333, 0.2247], ["Si", 0.3333, 0.6667, 0.2247], ["Si", 0.3333, 0.1667, 0.2247], ["Si", 0.5, 0.5, 0.2247], ["Si", 0.6667, 0.8333, 0.2247], ["Si", 0.5, 1.0, 0.2247], ["Si", 0.6667, 0.3333, 0.2247], ["Si", 0.8333, 0.6667, 0.2247], ["Si", 0.8333, 0.1667, 0.2247], ["C", 0.1667, 0.6667, 0.2387], ["C", 0.3333, 0.0, 0.2387], ["C", 0.1667, 0.1667, 0.2387], ["C", 0.3333, 0.5, 0.2387], ["C", 0.5, 0.8333, 0.2387], ["C", 0.5, 0.3333, 0.2387], ["C", 0.6667, 0.6667, 0.2387], ["C", 0.8333, 0.0, 0.2387], ["C", 0.6667, 0.1667, 0.2387], ["C", 0.8333, 0.5, 0.2387], ["C", 0.0, 0.8333, 0.2387], ["C", 0.0, 0.3333, 0.2387], ["H", 0.1667, 0.6667, 0.2626], ["H", 0.3333, 0.0, 0.2626], ["H", 0.1667, 0.1667, 0.2626], ["H", 0.3333, 0.5, 0.2626], ["H", 0.5, 0.8333, 0.2626], ["H", 0.5, 0.3333, 0.2626], ["H", 0.6667, 0.6667, 0.2626], ["H", 0.8333, 0.0, 0.2626], ["H", 0.6667, 0.1667, 0.2626], ["H", 0.8333, 0.5, 0.2626], ["H", 0.0, 0.8333, 0.2626], ["H", 0.0, 0.3333, 0.2626], ["O", 0.9087, 0.9081, 0.7058], ["O", 0.3226, 0.6643, 0.9617], ["O", 0.5087, 0.9387, 0.7526], ["Ta", 0.5417, 0.8459, 0.6796], ["O", 0.8144, 0.5451, 0.8693], ["O", 0.7984, 0.6274, 0.6491], ["O", 0.2974, 0.422, 0.7139], ["O", 0.1582, 0.8506, 0.9632], ["N", 0.4819, 0.6663, 0.6981], ["O", 0.257, 0.5525, 0.8173], ["O", 0.0692, 0.37, 0.7635], ["Ta", 0.6513, 0.4651, 0.6753], ["O", 0.5962, 0.5092, 0.7679], ["N", 0.2876, 0.0323, 0.7112], ["Ta", 0.21, 0.6804, 0.839], ["O", 0.4075, 0.8385, 0.8245], ["Si", 0.6809, 0.2594, 0.781], ["Ta", 0.607, 0.9742, 0.8279], ["O", 0.3423, 0.1464, 0.6487], ["O", 0.7883, 0.4111, 0.6944], ["O", 0.1926, 0.3734, 0.6485], ["O", 0.1225, 0.52, 0.6927], ["Ta", 0.2913, 0.2229, 0.7155], ["O", 0.4725, 0.604, 0.9137], ["Ta", 0.9206, 0.3652, 0.6788], ["Ta", 0.283, 0.5186, 0.6791], ["N", 0.2216, 0.9326, 0.7733], ["O", 0.1601, 0.4978, 0.9114], ["N", 0.9388, 0.2418, 0.7094], ["Ta", 0.6391, 0.6909, 0.9401], ["N", 0.8498, 0.1961, 0.9601], ["O", 0.7389, 0.8364, 0.9122], ["Ta", 0.517, 0.5491, 0.7308], ["O", 0.3039, 0.7523, 0.878], ["O", 0.3709, 0.1812, 0.9642], ["Ta", 0.8747, 0.9681, 0.8831], ["O", 0.0925, 0.6218, 0.7965], ["N", 0.9408, 0.7254, 0.7465], ["Ta", 0.6831, 0.9235, 0.756], ["O", 0.5037, 0.4866, 0.6491], ["Si", 0.8337, 0.7624, 0.7256], ["O", 0.4701, 0.8762, 0.9193], ["Ta", 0.0027, 0.7893, 0.9355], ["O", 0.0184, 0.6599, 0.9103], ["O", 0.6213, 0.5389, 0.8305], ["O", 0.1662, 0.8385, 0.6485], ["Ta", 0.3266, 0.6538, 0.9182], ["O", 0.7293, 0.4064, 0.7985], ["O", 0.3933, 0.5788, 0.7613], ["O", 0.3544, 0.6774, 0.6476], ["O", 0.5097, 0.1582, 0.9159], ["O", 0.6974, 0.9702, 0.7046], ["Si", 0.9868, 0.1655, 0.9468], ["O", 0.5213, 0.5188, 0.9649], ["O", 0.9855, 0.0219, 0.9633], ["Ta", 0.3273, 0.8918, 0.7369], ["O", 0.2633, 0.9955, 0.8857], ["O", 0.7177, 0.6217, 0.7056], ["N", 0.3749, 0.8583, 0.6961], ["O", 0.5487, 0.0629, 0.8604], ["Ta", 0.9229, 0.071, 0.6838], ["Si", 0.5127, 0.1759, 0.9513], ["Ta", 0.4348, 0.986, 0.8929], ["O", 0.5007, 0.0294, 0.9661], ["O", 0.9761, 0.0029, 0.6483], ["O", 0.7931, 0.28, 0.755], ["O", 0.9881, 0.4943, 0.645], ["O", 0.8213, 0.7894, 0.8619], ["O", 0.0078, 0.915, 0.9083], ["Si", 0.7842, 0.6438, 0.8452], ["O", 0.1369, 0.3013, 0.9619], ["Si", 0.9334, 0.521, 0.8875], ["Si", 0.6913, 0.5375, 0.7973], ["N", 0.3104, 0.1518, 0.8247], ["O", 0.6507, 0.329, 0.6464], ["Ta", 0.3204, 0.9784, 0.6714], ["N", 0.8586, 0.6875, 0.8089], ["O", 0.124, 0.1657, 0.6921], ["O", 0.7416, 0.9893, 0.8577], ["O", 0.8717, 0.0857, 0.7591], ["Si", 0.9231, 0.2482, 0.7461], ["Ta", 0.3277, 0.135, 0.7828], ["O", 0.4925, 0.9907, 0.6481], ["O", 0.958, 0.132, 0.9117], ["Ta", 0.0296, 0.7532, 0.7828], ["O", 0.6772, 0.1426, 0.8051], ["O", 0.8521, 0.3815, 0.9106], ["O", 0.0454, 0.5365, 0.8609], ["N", 0.6758, 0.3233, 0.9618], ["O", 0.6437, 0.8259, 0.9665], ["O", 0.1346, 0.821, 0.8344], ["N", 0.2585, 0.224, 0.7566], ["N", 0.8588, 0.1848, 0.6532], ["N", 0.6908, 0.7624, 0.7445], ["Ta", 0.2187, 0.5507, 0.7751], ["Ta", 0.1814, 0.0081, 0.8497], ["O", 0.9713, 0.4897, 0.9636], ["O", 0.5176, 0.1942, 0.7686], ["O", 0.6588, 0.8823, 0.7976], ["O", 0.6608, 0.8466, 0.647], ["O", 0.041, 0.0595, 0.8561], ["Si", 0.8386, 0.3471, 0.9464], ["N", 0.823, 0.6908, 0.9586], ["O", 0.2234, 0.6932, 0.7472], ["N", 0.4991, 0.3744, 0.7073]]}, "structure_after_r2scan": {"lattice_angstrom": [[9.228, 5.328, 0.0], [-9.228, 5.328, 0.0], [0.0, 0.0, 44.829]], "sites_fractional": [["Si", 0.9991, 0.497, 0.6096], ["Si", 0.1646, 0.8296, 0.6111], ["Si", 0.997, 0.9982, 0.612], ["Si", 0.172, 0.3364, 0.6112], ["Si", 0.3389, 0.666, 0.6108], ["Si", 0.3358, 0.1627, 0.6118], ["Si", 0.5018, 0.4959, 0.612], ["Si", 0.6691, 0.8336, 0.6102], ["Si", 0.5032, 0.9982, 0.6103], ["Si", 0.6656, 0.3288, 0.6096], ["Si", 0.828, 0.6575, 0.6127], ["Si", 0.8405, 0.1677, 0.6141], ["C", 0.1692, 0.6655, 0.5979], ["C", 0.3338, 0.9963, 0.5972], ["C", 0.1684, 0.1654, 0.599], ["C", 0.3376, 0.4999, 0.5971], ["C", 0.5018, 0.8326, 0.5967], ["C", 0.4988, 0.3297, 0.5968], ["C", 0.6665, 0.6647, 0.5977], ["C", 0.8345, 0.0007, 0.5972], ["C", 0.6707, 0.1642, 0.598], ["C", 0.8325, 0.497, 0.5963], ["C", 0.9971, 0.8293, 0.599], ["C", 0.0034, 0.3318, 0.5972], ["Si", 0.1674, 0.6666, 0.5553], ["Si", 0.3334, 0.9994, 0.5551], ["Si", 0.167, 0.1666, 0.5559], ["Si", 0.3343, 0.5, 0.5552], ["Si", 0.5001, 0.8331, 0.5549], ["Si", 0.4992, 0.3327, 0.5551], ["Si", 0.6665, 0.666, 0.5555], ["Si", 0.8335, 0.0008, 0.5554], ["Si", 0.668, 0.166, 0.5555], ["Si", 0.8328, 0.4996, 0.5549], ["Si", 0.9987, 0.8322, 0.5559], ["Si", 0.0001, 0.3322, 0.5554], ["C", 0.1667, 0.5, 0.5412], ["C", 0.3333, 0.8333, 0.5412], ["C", 0.1667, 1.0, 0.5412], ["C", 0.3333, 0.3333, 0.5412], ["C", 0.5, 0.6667, 0.5412], ["C", 0.5, 0.1667, 0.5412], ["C", 0.6667, 0.5, 0.5412], ["C", 0.8333, 0.8333, 0.5412], ["C", 0.6667, 1.0, 0.5412], ["C", 0.8333, 0.3333, 0.5412], ["C", 0.0, 0.6667, 0.5412], ["C", 0.0, 0.1667, 0.5412], ["Si", 0.1667, 0.5, 0.499], ["Si", 0.3333, 0.8333, 0.499], ["Si", 0.1667, 1.0, 0.499], ["Si", 0.3333, 0.3333, 0.499], ["Si", 0.5, 0.6667, 0.499], ["Si", 0.5, 0.1667, 0.499], ["Si", 0.6667, 0.5, 0.499], ["Si", 0.8333, 0.8333, 0.499], ["Si", 0.6667, 1.0, 0.499], ["Si", 0.8333, 0.3333, 0.499], ["Si", 0.0, 0.6667, 0.499], ["Si", 0.0, 0.1667, 0.499], ["C", 0.1667, 0.6667, 0.4849], ["C", 0.3333, 0.0, 0.4849], ["C", 0.1667, 0.1667, 0.4849], ["C", 0.3333, 0.5, 0.4849], ["C", 0.5, 0.8333, 0.4849], ["C", 0.5, 0.3333, 0.4849], ["C", 0.6667, 0.6667, 0.4849], ["C", 0.8333, 0.0, 0.4849], ["C", 0.6667, 0.1667, 0.4849], ["C", 0.8333, 0.5, 0.4849], ["C", 0.0, 0.8333, 0.4849], ["C", 0.0, 0.3333, 0.4849], ["Si", 0.1667, 0.6667, 0.4428], ["Si", 0.3333, 0.0, 0.4428], ["Si", 0.1667, 0.1667, 0.4428], ["Si", 0.3333, 0.5, 0.4428], ["Si", 0.5, 0.8333, 0.4428], ["Si", 0.5, 0.3333, 0.4428], ["Si", 0.6667, 0.6667, 0.4428], ["Si", 0.8333, 0.0, 0.4428], ["Si", 0.6667, 0.1667, 0.4428], ["Si", 0.8333, 0.5, 0.4428], ["Si", 0.0, 0.8333, 0.4428], ["Si", 0.0, 0.3333, 0.4428], ["C", 1.0, 0.5, 0.4289], ["C", 0.1667, 0.8333, 0.4289], ["C", 0.0, 0.0, 0.4289], ["C", 0.1667, 0.3333, 0.4289], ["C", 0.3333, 0.6667, 0.4289], ["C", 0.3333, 0.1667, 0.4289], ["C", 0.5, 0.5, 0.4289], ["C", 0.6667, 0.8333, 0.4289], ["C", 0.5, 1.0, 0.4289], ["C", 0.6667, 0.3333, 0.4289], ["C", 0.8333, 0.6667, 0.4289], ["C", 0.8333, 0.1667, 0.4289], ["Si", 1.0, 0.5, 0.3866], ["Si", 0.1667, 0.8333, 0.3866], ["Si", 0.0, 0.0, 0.3866], ["Si", 0.1667, 0.3333, 0.3866], ["Si", 0.3333, 0.6667, 0.3866], ["Si", 0.3333, 0.1667, 0.3866], ["Si", 0.5, 0.5, 0.3866], ["Si", 0.6667, 0.8333, 0.3866], ["Si", 0.5, 1.0, 0.3866], ["Si", 0.6667, 0.3333, 0.3866], ["Si", 0.8333, 0.6667, 0.3866], ["Si", 0.8333, 0.1667, 0.3866], ["C", 0.1667, 0.6667, 0.3726], ["C", 0.3333, 0.0, 0.3726], ["C", 0.1667, 0.1667, 0.3726], ["C", 0.3333, 0.5, 0.3726], ["C", 0.5, 0.8333, 0.3726], ["C", 0.5, 0.3333, 0.3726], ["C", 0.6667, 0.6667, 0.3726], ["C", 0.8333, 0.0, 0.3726], ["C", 0.6667, 0.1667, 0.3726], ["C", 0.8333, 0.5, 0.3726], ["C", 0.0, 0.8333, 0.3726], ["C", 0.0, 0.3333, 0.3726], ["H", 0.1667, 0.6667, 0.3487], ["H", 0.3333, 0.0, 0.3487], ["H", 0.1667, 0.1667, 0.3487], ["H", 0.3333, 0.5, 0.3487], ["H", 0.5, 0.8333, 0.3487], ["H", 0.5, 0.3333, 0.3487], ["H", 0.6667, 0.6667, 0.3487], ["H", 0.8333, 0.0, 0.3487], ["H", 0.6667, 0.1667, 0.3487], ["H", 0.8333, 0.5, 0.3487], ["H", 0.0, 0.8333, 0.3487], ["H", 0.0, 0.3333, 0.3487], ["Si", 0.9958, 0.5001, 0.0001], ["Si", 0.1642, 0.8363, 0.0002], ["Si", 0.996, 0.0035, 0.0005], ["Si", 0.1616, 0.3299, 0.9983], ["Si", 0.3293, 0.6655, 0.9982], ["Si", 0.3364, 0.1693, 0.0002], ["Si", 0.5011, 0.5008, 0.0003], ["Si", 0.6626, 0.8348, 0.0012], ["Si", 0.4988, 0.004, 0.0015], ["Si", 0.6683, 0.336, 0.0002], ["Si", 0.8297, 0.6693, 0.9994], ["Si", 0.8306, 0.172, 0.9998], ["C", 0.1642, 0.6679, 0.0127], ["C", 0.3301, 0.0002, 0.0145], ["C", 0.1673, 0.1674, 0.0133], ["C", 0.3303, 0.4982, 0.0121], ["C", 0.4955, 0.8336, 0.0133], ["C", 0.5013, 0.3355, 0.0143], ["C", 0.665, 0.6692, 0.0147], ["C", 0.8295, 0.0029, 0.0139], ["C", 0.6665, 0.1693, 0.0151], ["C", 0.8319, 0.5036, 0.014], ["C", 0.9973, 0.8362, 0.0135], ["C", 0.0001, 0.3357, 0.0142], ["Si", 0.1662, 0.6666, 0.0556], ["Si", 0.3323, 0.9998, 0.0564], ["Si", 0.1672, 0.1669, 0.0558], ["Si", 0.3322, 0.4991, 0.0553], ["Si", 0.4989, 0.8331, 0.056], ["Si", 0.5006, 0.3337, 0.0562], ["Si", 0.6667, 0.6669, 0.0564], ["Si", 0.8323, 0.0007, 0.0562], ["Si", 0.6672, 0.1673, 0.0565], ["Si", 0.8326, 0.5005, 0.0561], ["Si", 0.9993, 0.8337, 0.056], ["Si", 0.0003, 0.3339, 0.056], ["C", 0.1667, 0.5, 0.0701], ["C", 0.3333, 0.8333, 0.0701], ["C", 0.1667, 1.0, 0.0701], ["C", 0.3333, 0.3333, 0.0701], ["C", 0.5, 0.6667, 0.0701], ["C", 0.5, 0.1667, 0.0701], ["C", 0.6667, 0.5, 0.0701], ["C", 0.8333, 0.8333, 0.0701], ["C", 0.6667, 1.0, 0.0701], ["C", 0.8333, 0.3333, 0.0701], ["C", 0.0, 0.6667, 0.0701], ["C", 0.0, 0.1667, 0.0701], ["Si", 0.1667, 0.5, 0.1123], ["Si", 0.3333, 0.8333, 0.1123], ["Si", 0.1667, 1.0, 0.1123], ["Si", 0.3333, 0.3333, 0.1123], ["Si", 0.5, 0.6667, 0.1123], ["Si", 0.5, 0.1667, 0.1123], ["Si", 0.6667, 0.5, 0.1123], ["Si", 0.8333, 0.8333, 0.1123], ["Si", 0.6667, 1.0, 0.1123], ["Si", 0.8333, 0.3333, 0.1123], ["Si", 0.0, 0.6667, 0.1123], ["Si", 0.0, 0.1667, 0.1123], ["C", 0.1667, 0.6667, 0.1264], ["C", 0.3333, 0.0, 0.1264], ["C", 0.1667, 0.1667, 0.1264], ["C", 0.3333, 0.5, 0.1264], ["C", 0.5, 0.8333, 0.1264], ["C", 0.5, 0.3333, 0.1264], ["C", 0.6667, 0.6667, 0.1264], ["C", 0.8333, 0.0, 0.1264], ["C", 0.6667, 0.1667, 0.1264], ["C", 0.8333, 0.5, 0.1264], ["C", 0.0, 0.8333, 0.1264], ["C", 0.0, 0.3333, 0.1264], ["Si", 0.1667, 0.6667, 0.1685], ["Si", 0.3333, 0.0, 0.1685], ["Si", 0.1667, 0.1667, 0.1685], ["Si", 0.3333, 0.5, 0.1685], ["Si", 0.5, 0.8333, 0.1685], ["Si", 0.5, 0.3333, 0.1685], ["Si", 0.6667, 0.6667, 0.1685], ["Si", 0.8333, 0.0, 0.1685], ["Si", 0.6667, 0.1667, 0.1685], ["Si", 0.8333, 0.5, 0.1685], ["Si", 0.0, 0.8333, 0.1685], ["Si", 0.0, 0.3333, 0.1685], ["C", 1.0, 0.5, 0.1824], ["C", 0.1667, 0.8333, 0.1824], ["C", 0.0, 0.0, 0.1824], ["C", 0.1667, 0.3333, 0.1824], ["C", 0.3333, 0.6667, 0.1824], ["C", 0.3333, 0.1667, 0.1824], ["C", 0.5, 0.5, 0.1824], ["C", 0.6667, 0.8333, 0.1824], ["C", 0.5, 1.0, 0.1824], ["C", 0.6667, 0.3333, 0.1824], ["C", 0.8333, 0.6667, 0.1824], ["C", 0.8333, 0.1667, 0.1824], ["Si", 1.0, 0.5, 0.2247], ["Si", 0.1667, 0.8333, 0.2247], ["Si", 0.0, 0.0, 0.2247], ["Si", 0.1667, 0.3333, 0.2247], ["Si", 0.3333, 0.6667, 0.2247], ["Si", 0.3333, 0.1667, 0.2247], ["Si", 0.5, 0.5, 0.2247], ["Si", 0.6667, 0.8333, 0.2247], ["Si", 0.5, 1.0, 0.2247], ["Si", 0.6667, 0.3333, 0.2247], ["Si", 0.8333, 0.6667, 0.2247], ["Si", 0.8333, 0.1667, 0.2247], ["C", 0.1667, 0.6667, 0.2387], ["C", 0.3333, 0.0, 0.2387], ["C", 0.1667, 0.1667, 0.2387], ["C", 0.3333, 0.5, 0.2387], ["C", 0.5, 0.8333, 0.2387], ["C", 0.5, 0.3333, 0.2387], ["C", 0.6667, 0.6667, 0.2387], ["C", 0.8333, 0.0, 0.2387], ["C", 0.6667, 0.1667, 0.2387], ["C", 0.8333, 0.5, 0.2387], ["C", 0.0, 0.8333, 0.2387], ["C", 0.0, 0.3333, 0.2387], ["H", 0.1667, 0.6667, 0.2626], ["H", 0.3333, 0.0, 0.2626], ["H", 0.1667, 0.1667, 0.2626], ["H", 0.3333, 0.5, 0.2626], ["H", 0.5, 0.8333, 0.2626], ["H", 0.5, 0.3333, 0.2626], ["H", 0.6667, 0.6667, 0.2626], ["H", 0.8333, 0.0, 0.2626], ["H", 0.6667, 0.1667, 0.2626], ["H", 0.8333, 0.5, 0.2626], ["H", 0.0, 0.8333, 0.2626], ["H", 0.0, 0.3333, 0.2626], ["O", 0.915, 0.8947, 0.704], ["O", 0.3225, 0.6573, 0.9622], ["O", 0.5156, 0.9177, 0.7509], ["Ta", 0.5447, 0.8324, 0.6792], ["O", 0.8354, 0.5425, 0.8669], ["O", 0.7995, 0.6232, 0.6483], ["O", 0.3063, 0.4122, 0.7135], ["O", 0.1505, 0.8398, 0.9631], ["N", 0.4927, 0.656, 0.6978], ["O", 0.2738, 0.5387, 0.8171], ["O", 0.0815, 0.3499, 0.7629], ["Ta", 0.6565, 0.4595, 0.6739], ["O", 0.6057, 0.4972, 0.768], ["N", 0.3095, 0.0299, 0.7108], ["Ta", 0.2176, 0.6626, 0.8386], ["O", 0.4209, 0.8247, 0.8246], ["Si", 0.6894, 0.2428, 0.7853], ["Ta", 0.6177, 0.9501, 0.8296], ["O", 0.3425, 0.1409, 0.6485], ["O", 0.7917, 0.4032, 0.6935], ["O", 0.1941, 0.3636, 0.6478], ["O", 0.1315, 0.5082, 0.6919], ["Ta", 0.2977, 0.2119, 0.7148], ["O", 0.4789, 0.6128, 0.9134], ["Ta", 0.9258, 0.3584, 0.6787], ["Ta", 0.2913, 0.5054, 0.6784], ["N", 0.229, 0.9173, 0.7702], ["O", 0.1543, 0.5004, 0.9126], ["N", 0.9359, 0.2306, 0.7095], ["Ta", 0.6445, 0.6791, 0.9398], ["N", 0.8472, 0.1935, 0.9606], ["O", 0.7753, 0.7759, 0.9081], ["Ta", 0.5271, 0.5389, 0.7307], ["O", 0.3146, 0.7435, 0.8774], ["O", 0.3689, 0.179, 0.9639], ["Ta", 0.8975, 0.9643, 0.8851], ["O", 0.0964, 0.5884, 0.7972], ["N", 0.9562, 0.7087, 0.7426], ["Ta", 0.6928, 0.909, 0.7555], ["O", 0.5034, 0.4815, 0.6488], ["Si", 0.8453, 0.7504, 0.7241], ["O", 0.4421, 0.8697, 0.9224], ["Ta", 0.9989, 0.7866, 0.9353], ["O", 0.019, 0.6617, 0.9093], ["O", 0.6575, 0.5662, 0.8305], ["O", 0.1678, 0.8348, 0.6484], ["Ta", 0.3262, 0.6524, 0.9187], ["O", 0.722, 0.3875, 0.8023], ["O", 0.4054, 0.5755, 0.7599], ["O", 0.3619, 0.6692, 0.6476], ["O", 0.4989, 0.1509, 0.9149], ["O", 0.7031, 0.9563, 0.7042], ["Si", 0.9819, 0.1604, 0.9481], ["O", 0.5227, 0.5115, 0.9641], ["O", 0.9815, 0.0179, 0.964], ["Ta", 0.3366, 0.8756, 0.7352], ["O", 0.2633, 0.9802, 0.8798], ["O", 0.7245, 0.6097, 0.7051], ["N", 0.3721, 0.8403, 0.6945], ["O", 0.572, 0.0451, 0.8634], ["Ta", 0.9241, 0.0606, 0.6837], ["Si", 0.5089, 0.1727, 0.9504], ["Ta", 0.4322, 0.9786, 0.8918], ["O", 0.5015, 0.0304, 0.9659], ["O", 0.9791, 0.9989, 0.6478], ["O", 0.8061, 0.2706, 0.7594], ["O", 0.9888, 0.4893, 0.6453], ["O", 0.9188, 0.8162, 0.8556], ["O", 0.0435, 0.9399, 0.9109], ["Si", 0.8291, 0.6515, 0.8419], ["O", 0.1338, 0.2967, 0.9618], ["Si", 0.9471, 0.5161, 0.8877], ["Si", 0.7047, 0.5309, 0.7971], ["N", 0.2723, 0.1111, 0.8217], ["O", 0.6512, 0.3216, 0.6457], ["Ta", 0.3274, 0.9735, 0.6702], ["N", 0.8822, 0.6724, 0.8042], ["O", 0.1249, 0.1543, 0.693], ["O", 0.7398, 0.9358, 0.8601], ["O", 0.8801, 0.0706, 0.7582], ["Si", 0.9288, 0.2351, 0.7465], ["Ta", 0.3309, 0.1161, 0.7817], ["O", 0.4974, 0.9884, 0.6479], ["O", 0.9409, 0.1167, 0.9134], ["Ta", 0.0508, 0.7283, 0.7779], ["O", 0.691, 0.1274, 0.809], ["O", 0.8548, 0.378, 0.9107], ["O", 0.0576, 0.5218, 0.8617], ["N", 0.6728, 0.3203, 0.961], ["O", 0.6539, 0.8251, 0.9638], ["O", 0.1466, 0.7961, 0.8316], ["N", 0.2706, 0.2137, 0.7557], ["N", 0.8635, 0.1801, 0.653], ["N", 0.7052, 0.7498, 0.7443], ["Ta", 0.2269, 0.5304, 0.7755], ["Ta", 0.1484, 0.971, 0.8479], ["O", 0.9691, 0.4857, 0.9638], ["O", 0.5263, 0.1712, 0.7721], ["O", 0.6718, 0.871, 0.7972], ["O", 0.6662, 0.8432, 0.6466], ["O", 0.0555, 0.0799, 0.8608], ["Si", 0.8366, 0.3436, 0.9467], ["N", 0.825, 0.6848, 0.9604], ["O", 0.2203, 0.6791, 0.7493], ["N", 0.5058, 0.3656, 0.7061]]}, "definitions": "The barrier for holes is the channel's valence edge less the insulator's, and that for electrons is the insulator's conduction edge less the channel's. By our own rule, the glass's valence edge passes over one filled level for every 20 anions, which in oxides usually puts it 0.2 to 0.7 eV under the highest, and with nitrogen can put it further. Its conduction edge passes over up to as many empty levels that are spread over fewer than ten atoms.", "run_times": ["r²SCAN and HSE06 on the channel's crystal (8 atoms): 8 s on 16 vCPUs (Intel Xeon).", "melt, quench and vibrations of the glass with PET-MAD, 6 runs (104 atoms): 2,052 to 2,814 s each on 4 vCPUs (AMD EPYC).", "r²SCAN relaxation of the glass in the DFT code, 6 runs (104 atoms): 312 to 762 s each on 16 vCPUs (Intel Xeon).", "levels of the glass in the DFT code, once with HSE06 and twice with dielectric-dependent PBE0, 6 runs (104 atoms): 174 to 1,198 s each on 16 vCPUs (AMD EPYC, Intel Xeon).", "melt and quench of the insulator on the channel with PET-MAD, 10 runs (273 atoms): 737 to 3,133 s each on 16 vCPUs (AMD EPYC, Intel Xeon).", "r²SCAN relaxation of the stack in the DFT code, 10 runs (369 atoms): 167 to 811 s each on 16 vCPUs (Intel Xeon)."]}